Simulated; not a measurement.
{"formula": "RbLaBeSe3", "space_group": "Cmcm", "property": "effective masses", "method": {"name": "r²SCAN+rVV10 without spin–orbit coupling or phonons, as the bare bands' conductivity masses, averaged over each edge's carriers at 300 K", "program": "The DFT code and BoltzTraP2 26.3.1", "known_error": "In our tests against HSE06 with spin–orbit coupling, r²SCAN's mean masses were 8% off for the electrons of 12 semiconductors and 13% off for the holes of nine, which were mostly too light."}, "notes": ["A carrier's mass is the harmonic mean over directions.", "The distance to the next band is the least at one k-point, among the states within 0.1 eV of the edge.", "Coordinates of k are in the reciprocal axes of the conventional cell.", "The remaining notes are on the crystal's structure and ground state.", "The gap in r²SCAN+rVV10 is typically 20 to 30% too narrow, by our tests."], "values": {"electron_mass_mₑ": 0.76, "electron_masses_by_direction_mₑ": {"along a": 0.46, "along b": 1.0, "along c": 1.2}, "electron_density_of_states_mass_mₑ": 0.8, "effective_density_of_conduction_states_at_300_K_per_cm3": 1.8e+19, "conduction_bottom_at": "zone-boundary point k = (0, 1, 0)", "distance_to_the_next_conduction_band_eV": 0.21, "hole_mass_mₑ": 1.3, "hole_masses_by_direction_mₑ": {"along a": 0.5, "along b": 4.9, "along c": 11}, "hole_density_of_states_mass_mₑ": 3.4, "effective_density_of_valence_states_at_300_K_per_cm3": 1.6e+20, "valence_top_at": "Γ", "distance_to_the_next_valence_band_eV": 0.0}, "structure": {"cell": {"a": 4.216, "b": 14.756, "c": 11.4}, "sites": [["Rb", "4c", 0, 0.2619, 0.25], ["La", "4a", 0, 0, 0], ["Be", "4c", 0, 0.5457, 0.25], ["Se", "4c", 0, 0.9485, 0.25], ["Se", "8f", 0, 0.3741, 0.5863]], "relaxed_in": "r²SCAN+rVV10", "starting_structure": "a calculated one from the Open Quantum Materials Database"}, "ground_state": {"method": "r²SCAN+rVV10", "program": "dft", "energy_above_hull_meV_per_atom": 81, "magnetic_order": "none"}, "run_times": {"this_property": ["r²SCAN+rVV10 single point with band energies, 5 runs (12 atoms, 24 k-points): from 7 s (bands at 40 k-points) to 39 s (bands at 176 k-points) on 16 vCPUs, summing to 1.8 min.", "BoltzTraP2, band interpolation and Boltzmann transport (12 atoms, 7 bands, 434 irreducible k-points): 5 s on 4 vCPUs (AMD EPYC).", "Together these used 29 vCPU-minutes."]}}